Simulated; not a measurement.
{"formula": "BN", "space_group": "P6_3/mmc", "property": "band gap", "method": {"name": "HSE06, without phonons or spin–orbit coupling, but for the values that name the coupling", "program": "dft"}, "notes": ["HSE06's band edges were sought on its k-mesh, at points where the ground state's bands lie at or near their edges, and where its own levels pointed to a narrower gap. So a place that symmetry doesn't fix is usually taken from those bands, and is only rough.", "Coordinates of k are in the reciprocal axes of the conventional cell.", "The remaining notes are on the crystal's structure and ground state.", "A crystal with this formula and space group has been made, but this one began from another, predicted structure, and needn't have the same arrangement of atoms."], "structure": {"cell": {"a": 2.5, "c": 6.587}, "sites": [["B", "2b", 0, 0, 0.25], ["N", "2c", "1/3", "2/3", 0.25]], "relaxed_in": "r²SCAN+rVV10", "starting_structure": "a calculated one from the Alexandria database"}, "values": {"band_gap_eV": 4.87, "gap_type": "indirect, but nearly direct", "valence_top_at": "near k = (0.31, 0.31, 0)", "conduction_bottom_at": "K", "least_direct_gap_eV": 4.9, "least_direct_gap_at": "near k = (0.33, 0.33, 0)", "band_gap_with_spin_orbit_eV": 4.86}, "measured": ["Measured: band gap 6.4 eV (hexagonal, approximate).", "Measured: band gap 6.0 eV (hexagonal).", "Measured on BN (hexagonal (layered), P63/mmc): smallest direct gap 6.42 eV (film, 300 K, photocurrent excitation spectroscopy)."], "ground_state": {"method": "r²SCAN+rVV10", "program": "dft", "energy_above_hull_meV_per_atom": 0, "band_gap_eV": 4.11, "magnetic_order": "none"}, "notes_on_the_results": {"notes": ["At their nearest, the two edges' k-points lie 0.12 Å⁻¹ apart.", "The gap with spin–orbit coupling is HSE06's, less the 0.01 eV that the coupling takes from the gap in r²SCAN on this structure."], "on_the_method": {"known_error": "In our tests on crystals other than halides to which it gave 4 to 6 eV, HSE06 missed 14 measured band gaps by 0.4 eV on average, nearly always too narrow, and 28 edges of absorption by as much, either way."}}, "run_times": {"this_property": ["HSE06 single point with band energies (4 atoms, 192 k-points, bands at 5 k-points): 5 s on 16 vCPUs (AMD EPYC).", "r²SCAN single point, 2 runs (4 atoms): 3 s (324 k-points) and 4 s (1,350 k-points) on 4 vCPUs (AMD EPYC).", "r²SCAN single point with band energies, 4 runs (4 atoms, 324 k-points): from 3 s (bands at 15 k-points) to 5 s (bands at 158 k-points) on 4 vCPUs (AMD EPYC), summing to 15 s.", "r²SCAN+SOC single point with band energies (4 atoms, 324 k-points, with a search for the band edges over many further k-points): 6 s on 4 vCPUs (AMD EPYC).", "Together these used 3.2 vCPU-minutes.", "Of these, the runs added for a study of the band edges with spin–orbit coupling (methods run: r²SCAN, r²SCAN+SOC) used 1.9 vCPU-minutes.", "A calculation may also rest on runs that weren't added for it."]}}